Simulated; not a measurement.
{"formula": "MgCu4Al8", "space_group": "I4/mmm", "property": "orbital make-up of the electronic states", "method": {"name": "r²SCAN, with Löwdin's projections of the states", "program": "our DFT code", "known_error": "In our tests on 61 crystals, our DFT code and VASP agreed within 0.05 eV on a centre and 1 point on a share nine times in ten, but another choice of orbitals often changes a share by 10 to 60% of itself, and typically moves a centre by 0.1 eV, or by 0.3 for an early metal's d and 0.7 for a metal's p."}, "notes": ["Our DFT code projects the states on free atoms' orbitals, made orthogonal by Löwdin's method, and our own script averages over energy, so counts and shares are approximate.", "A shell's centre is the mean energy of the middle 80% of its filled states, over all its element's atoms, and its marks are the means around their 10% and 90% points. Its count includes its share of the bonds, so a formally empty shell has one too.", "Energies are from the Fermi level, and states are counted down to −12 eV, or −17 for Al 3p. A shell may have gaps between its marks, so its centre is a mean and needn't be a level. Weight in a distant band can pull a mark far out, and the centre too.", "Densities of states are of both spins, and are converged to about 5%, except beside narrow peaks and in dips. Those at the Fermi level are averaged over about 0.1 eV, so beside a steep edge they take in its tail."], "caution": "Some of these results are doubtful; see the notes after them.", "values": {"filled_shells": {"Cu 3d": {"electrons_per_atom": 9.7, "centre_eV": -4.4, "lower_mark_eV": -5.5, "upper_mark_eV": -3.3}, "Al 3p": {"electrons_per_atom": 2.5, "centre_eV": -4.44, "lower_mark_eV": -8.7, "upper_mark_eV": -1.1}}, "states_at_the_fermi_level_per_eV_per_atom": 0.23, "mean_states_per_eV_per_atom_in_ranges_from_the_fermi_level": {"−1.5 to 0 eV": 0.27, "−0.3 to 0 eV": 0.21, "0 to 0.3 eV": 0.26, "0 to 1.5 eV": 0.35}, "shares_at_the_fermi_level_percent": {"Al 3p": 49, "Cu 3d": 9, "the rest": 42}, "states_at_the_fermi_level_per_eV_per_atom_of_its_element": {"Cu 3d": 0.068, "Al 3p": 0.18}}, "structure": {"cell": {"a": 8.721, "c": 5.041}, "sites": [["Mg", "2a", 0, 0, 0], ["Cu", "8f", 0.25, 0.25, 0.25], ["Al", "8i", 0.3469, 0, 0], ["Al", "8j", 0.2819, 0.5, 0]], "relaxed_in": "r²SCAN", "starting_structure": "a calculated one from the Alexandria database"}, "ground_state": {"method": "r²SCAN", "program": "our DFT code", "energy_above_hull_meV_per_atom": 51, "magnetic_order": "none"}, "notes_on_the_results": {"notes": ["Within 1.5 eV of the Fermi level the density of states, per eV and atom and averaged over about 0.1 eV, is highest (0.47) at +0.85 eV. Within 1.5 eV of the Fermi level it is lowest (0.21) at −0.20 eV.", "The rest of the states lies in shells that aren't named, such as most elements' outer s, or in no orbital, as between the atoms. At the Fermi level it is so large that the named shells are a poor description. Most metals' empty p shells aren't projected on, so their neighbours' counts and shares take in part of that weight."]}, "run_times": {"this_property": ["Our DFT code, r²SCAN single point with density of states (13 atoms, 8×8×8 k-mesh, 15×15×15 k-mesh for the density of states): 25 s on 16 vCPUs (AMD EPYC)."]}}